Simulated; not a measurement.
{"formula": "YCo4Al8", "space_group": "I4/mmm", "property": "Bader charges", "method": {"name": "r²SCAN, with Bader's analysis of the density", "program": "our DFT code", "known_error": "In our tests on over 100 crystals, our DFT code's and VASP's mean charges of an element differed by 0.01 e in the median, and by about 0.3 e at most, in perchlorates, where our DFT code's match a calculation with all the electrons."}, "notes": ["Sites are numbered by element in the order of the structure's list, and are given only where an element's atoms differ by 0.05 e or more.", "A Bader charge is not an oxidation state: in a salt it's usually smaller, and in an alloy it also counts how the atoms share the space.", "Our own script averages the atoms' charges, and gives any maximum of the density on a bond between two like atoms of a non-metal or metalloid to those atoms.", "Electrons between the atoms, as in an electride, count as an atom's unless the density has a maximum there.", "The remaining notes are on the crystal's structure and ground state.", "r²SCAN puts the magnetic metals Cr, Fe and Co too low in energy beside many of their compounds, so one that has been made can seem unstable, most of all where that element is among its competing phases.", "r²SCAN can give a metal moments that are too large, or that the real one lacks, and can choose the wrong order."], "caution": "The crystal's structure or ground state is in some doubt; see the notes after the results.", "values": {"mean_charges_e": {"Y": 1.54, "Co": -2.34, "Al": 0.97}, "charges_of_unlike_sites_e": {"Al1": 0.77, "Al2": 1.18}, "mean_basin_volumes_Å3": {"Y": 14.6, "Co": 21.0, "Al": 10.6}}, "structure": {"cell": {"a": 8.576, "c": 4.983}, "sites": [["Y", "2a", 0, 0, 0], ["Co", "8f", 0.25, 0.25, 0.25], ["Al", "8i", 0.3433, 0, 0], ["Al", "8j", 0.2793, 0.5, 0]], "relaxed_in": "r²SCAN", "starting_structure": "a calculated one from the Alexandria database"}, "ground_state": {"method": "r²SCAN", "program": "our DFT code", "energy_above_hull_meV_per_atom": 47, "magnetic_order": "ferromagnetic", "kind_of_order_is_decided_in_this_method": false}, "notes_on_the_results": {"notes": ["The remaining notes are on the crystal's structure and ground state.", "The magnetic order is undecided, since the lowest states are too close to rank with confidence."]}, "run_times": {"this_property": ["Our DFT code, r²SCAN single point with Bader charges (13 atoms, 648 k-points, spin-polarised): 35 s on 16 vCPUs (AMD EPYC)."]}}